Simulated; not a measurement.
{"formula": "LaMgIn2", "space_group": "Fm-3m", "property": "plasma frequency and Fermi velocity", "method": {"name": "r²SCAN", "program": "The DFT code and BoltzTraP2 26.3.1", "known_error": "In our tests on 28 metals, its plasma frequencies missed the measured ones by 13% in the median and were mostly too high, most of all in the magnets Fe and FeSn, at 1.7 and 2.6 times the measured."}, "notes": ["BoltzTraP2 interpolated the bands from 413 irreducible k-points. The sums over the Fermi surface are at 300 K, without spin–orbit coupling. The plasma frequency is Drude's, unscreened. All electrons are taken to have one mean free path λ, which isn't calculated. Correlations that make electrons heavier are left out."], "caution": "The crystal's structure or ground state is in some doubt; see the notes after the results.", "values": {"plasma_frequency_eV": 5.69, "rms_fermi_velocity_1e5_m_per_s": 8.39, "resistivity_times_mean_free_path_1e-16_ohm_m2": 13.2}, "structure": {"cell": {"a": 7.545}, "sites": [["La", "4a", 0, 0, 0], ["Mg", "4b", 0.5, 0.5, 0.5], ["In", "8c", 0.25, 0.25, 0.25]], "relaxed_in": "r²SCAN", "starting_structure": "a calculated one from the Alexandria database"}, "ground_state": {"method": "r²SCAN", "program": "dft", "energy_above_hull_meV_per_atom": 91, "magnetic_order": "none"}, "notes_on_the_results": {"notes": ["On their own k-mesh, these sums have 0.47 states per eV and atom at the Fermi level.", "The remaining notes are on the crystal's structure and ground state.", "Another structure of this formula, one from Alexandria in space group P4/mmm, lies 55 meV per atom below the crystal."]}, "run_times": {"this_property": ["r²SCAN single point with band energies, 7 runs (4 atoms, 432 k-points): from 5 s (bands at 35 k-points) to 18 s (bands at 320 k-points) on 4 vCPUs (Intel Xeon), summing to 71 s.", "BoltzTraP2, band interpolation and Boltzmann transport, 4 runs (4 atoms, 4 bands): from 6 s (35 irreducible k-points) to 8 s (413 irreducible k-points) on 4 vCPUs (AMD EPYC), summing to 28 s.", "Together these used 6.6 vCPU-minutes."]}}